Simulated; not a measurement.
{"formula": "C22H16N2O14", "space_group": "P-1", "property": "band gap", "method": {"name": "HSE06, without phonons or spin–orbit coupling, but for the values that name the coupling", "program": "dft", "known_error": ""}, "notes": ["Coordinates of k are in the reciprocal axes of the conventional cell."], "structure": {"cell": {"a": 7.714, "b": 7.996, "c": 8.558, "alpha": 78.73, "beta": 80, "gamma": 81.07}, "sites": [["C", "2i", 0.0257, 0.072, 0.3421], ["C", "2i", 0.0425, 0.1628, 0.4575], ["C", "2i", 0.1594, 0.5488, 0.0591], ["C", "2i", 0.2967, 0.4204, 0.991], ["C", "2i", 0.3185, 0.4193, 0.826], ["C", "2i", 0.3308, 0.9121, 0.8811], ["C", "2i", 0.4089, 0.3095, 0.0874], ["C", "2i", 0.4306, 0.7988, 0.1481], ["C", "2i", 0.4536, 0.3081, 0.7566], ["C", "2i", 0.4533, 0.799, 0.9832], ["C", "2i", 0.4679, 0.2982, 0.5832], ["H", "2i", 0.0438, 0.1245, 0.2147], ["H", "2i", 0.0611, 0.6281, 0.2542], ["H", "2i", 0.0801, 0.2913, 0.4291], ["H", "2i", 0.1299, 0.0792, 0.8782], ["H", "2i", 0.2302, 0.5052, 0.7517], ["H", "2i", 0.3243, 0.884, 0.2018], ["H", "2i", 0.3895, 0.8182, 0.5788], ["H", "2i", 0.3928, 0.3113, 0.2155], ["O", "2i", 0.029, 0.1776, 0.7251], ["O", "2i", 0.0821, 0.6689, 0.9759], ["O", "2i", 0.1328, 0.5233, 0.2191], ["O", "2i", 0.2068, 0.012, 0.958], ["O", "2i", 0.3442, 0.9152, 0.7358], ["O", "2i", 0.356, 0.3677, 0.4992], ["O", "2i", 0.3853, 0.7985, 0.4688], ["N", "2i", 0.0154, 0.0913, 0.6153]], "relaxed_in": "r²SCAN+rVV10", "starting_structure": "a measured one from the Crystallography Open Database"}, "values": {"band_gap_eV": 3.86, "gap_type": "direct", "valence_top_at": "zone-boundary point k = (0.5, 0.5, 0)", "conduction_bottom_at": "zone-boundary point k = (0.5, 0.5, 0)", "least_direct_gap_eV": 3.86, "band_gap_with_spin_orbit_eV": 3.86}, "ground_state": {"method": "r²SCAN+rVV10", "program": "dft", "energy_above_hull_meV_per_atom": 237, "band_gap_eV": 2.99, "magnetic_order": "none"}, "notes_on_the_results": {"notes": ["The valence bands are as high at the zone-boundary point k = (0.5, 0, 0.5), to within 0.01 eV.", "The conduction bands are as low at a point near k = (−0.34, 0.32, 0.08), to within 0.01 eV.", "Spin–orbit coupling doesn't change the gap in r²SCAN on this structure, and so is taken not to change HSE06's."]}, "run_times": {"this_property": ["HSE06 single point with band energies (54 atoms, 3×3×3 k-mesh, bands at 9 k-points): 34 s on 32 vCPUs (Intel Xeon).", "r²SCAN single point, 2 runs (54 atoms): 5 s (3×3×3 k-mesh) and 25 s (80 k-points) on 16 vCPUs.", "r²SCAN single point with band energies, 2 runs (54 atoms, 3×3×3 k-mesh): 15 s (bands at 92 k-points) and 34 s (bands at 85 k-points) on 16 vCPUs.", "r²SCAN+SOC single point with band energies (54 atoms, 3×3×3 k-mesh, with a search for the band edges over many further k-points): 35 s on 16 vCPUs (Intel Xeon).", "Together these used 49 vCPU-minutes.", "Of these, the runs added for a study of the band edges with spin–orbit coupling (methods run: r²SCAN, r²SCAN+SOC) used 30 vCPU-minutes.", "A calculation may also rest on runs that weren't added for it."]}}